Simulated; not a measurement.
{"formula": "BaTa2V2O11", "space_group": "R-3m", "property": "dielectric response", "method": {"name": "r²SCAN perturbation theory, at 0 K", "program": "dft"}, "notes": ["The indices and the reflectance, at normal incidence, hold well below the gap and above the vibrations, and the polarisability is by Clausius and Mossotti's relation. A single permittivity is a mean over directions, and the single index and the reflectance follow from the mean electronic permittivity. The principal indices are listed lowest first, and the birefringence is their spread.", "Tensors have x along a and y in the plane of a and b, and a Born tensor is that of the atom at its site's listed position, with a row for each direction of the field. An element's sites are numbered in the structure's order.", "The listed frequencies are harmonic, at Γ and transverse, with each degenerate set given once, and a negative one is imaginary. Stability away from Γ wasn't calculated.", "The values leave out spin–orbit coupling.", "The remaining notes are on the crystal's structure and ground state.", "In our tests on thirteen oxides of pentavalent V, the gap in r²SCAN was from 13% narrower than the measured one to 30% wider, and more often wider.", "With spin–orbit coupling a gap in r²SCAN is usually too narrow, so it needn't be nearer the real one than the gap without."], "caution": "Some of these results are doubtful; see the notes after them.", "values": {"static_permittivity": null, "electronic_permittivity": 4.08, "ionic_permittivity": null, "refractive_index": 2.02, "principal_refractive_indices": [1.943, 2.058, 2.058], "birefringence": 0.115, "reflectance_below_the_gap": 0.114, "electronic_polarisability_Å3_per_formula_unit": 30.4, "static_permittivity_tensor": null, "electronic_permittivity_tensor": [[4.24, 0, 0], [0, 4.24, 0], [0, 0, 3.78]], "born_charges_e": [{"site": "Ba", "mean": 2.79, "tensor": [[2.57, 0, 0], [0, 2.57, 0], [0, 0, 3.25]]}, {"site": "Ta", "mean": 8.42, "tensor": [[8.95, 0, 0], [0, 8.95, 0], [0, 0, 7.37]]}, {"site": "V", "mean": 4.25, "tensor": [[4.6, 0, 0], [0, 4.6, 0], [0, 0, 3.55]]}, {"site": "O1", "mean": -1.54, "tensor": [[-0.86, 0, 0], [0, -0.86, 0], [0, 0, -2.88]]}, {"site": "O2", "mean": -3.14, "tensor": [[-1.26, 0, 0], [0, -5.73, 2.73], [0, 2.12, -2.42]]}, {"site": "O3", "mean": -2.61, "tensor": [[-3.9, 1.71, 1.56], [1.71, -1.92, -0.9], [1.18, -0.68, -2.01]]}], "infrared_active_frequencies_cm-1": [-36, 80, 132, 145, 181, 218, 272, 340, 382, 404, 421, 638, 739, 829, 957, 1050], "permittivity_that_each_adds": null, "other_optical_frequencies_cm-1": [-26, 115, 129, 148, 179, 197, 240, 271, 344, 425, 429, 738, 950, 976], "highest_polar_longitudinal_frequency_cm-1": 1057}, "structure": {"cell": {"a": 5.552, "c": 28.278}, "sites": [["Ba", "3a", 0, 0, 0], ["Ta", "6c", 0, 0, 0.1307], ["V", "6c", 0, 0, 0.3984], ["O", "6c", 0, 0, 0.3404], ["O", "9d", 0.5, 0, 0.5], ["O", "18h", 0.1614, 0.8386, 0.0832]], "relaxed_in": "r²SCAN", "starting_structure": "a calculated one, made by putting other elements into a structure from the Materials Project or the Crystallography Open Database and relaxing it with the learned potential PET-OMat"}, "ground_state": {"method": "r²SCAN", "program": "dft", "energy_above_hull_meV_per_atom": 0, "magnetic_order": "none"}, "notes_on_the_results": {"notes": ["The static permittivity is too unsure to count as a result. A vibration at Γ is imaginary, at 36i cm⁻¹, so in r²SCAN the crystal would distort, unless zero-point motion or heat holds it. The ions' response holds only at a minimum. Moving the atoms along the vibration at 36i cm⁻¹ would lower the space group to Cm or C2, or further, depending on how its components are combined. From the electrons and the real vibrations alone, the static permittivity would be 33.5 in the plane of a and b and 11.9 along c, with a mean of 26.3. That leaves out a polar vibration that came out imaginary or at zero, so a real crystal's value may be far higher for a field along that vibration's dipole.", "The lowest optical vibration's kinetic energy is 48% O and 42% Ba, and the highest one's 96% O.", "By site, the lowest vibration's kinetic energy is 42% Ba, 20% O2, 17% O3 and 10% O1.", "The structure's symmetry forbids piezoelectricity."], "on_the_method": {"known_error": "In our tests against measurements, in r²SCAN, electronic permittivities under 5, in transition metals' compounds, were typically 10% off (4 crystals)."}}, "run_times": {"this_property": ["r²SCAN DFPT Γ-point phonons, permittivity and Born charges with their ground state (16 atoms, 32 k-points, further k-points of its own for the field's response): 28 s on 16 vCPUs (AMD EPYC).", "r²SCAN DFPT Γ-point phonons with their ground state (16 atoms, 196 k-points): 60 s on 16 vCPUs (AMD EPYC).", "Together these used 23 vCPU-minutes."]}}